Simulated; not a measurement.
{"material": "amorphous SiO₂/largely crystalline HfO₂ with an oxide layer of 75% Nb and 25% B", "family": "dipole layers between amorphous silica and largely crystalline hafnia", "design": {"dopant": "Nb", "codopant": "B", "share": 25}, "added_cations_1e14_per_cm2": {"B": 1.81, "Nb": 5.44}, "method": "Learned potentials made this structure. NEP89 quenched the two films, and PET-MAD relaxed them, and then, with every mass set to 25 u, melted the middle of the stack at 5000 K, held it at 3200 K for 4.5 ps, cooled it to 1400 K in 9 ps and then to 100 K, and relaxed it. r²SCAN at 500 eV (PAW, Γ point, dipole correction) then relaxed it for up to 12 steps, towards 0.12 eV/Å. Atoms tagged 0 stayed where the potentials put them, and those tagged 2 moved as one body. The undoped stacks' and crystalline oxides' values were calculated beforehand in the DFT code, with the same PAW files. A threshold shift is the vacuum step of a blank, which is the same stack with a layer of HfO₂, less this stack's.", "check_against_measurements": "This method missed its check: for six elements, differences between mean shifts were 0.32 V off, where 0.25 was allowed and predicting no change gives 0.44. That supports a large change's direction, and not its size. The other quantities are unchecked. No measured shift was compared for B. No measured shift was compared for Nb.", "limits": "There is no silicon channel, gate metal or fixed charge, and the layer was put at the interface by hand. The potentials have no explicit long-range electrostatics. PET-MAD's energies favour large dipoles more than r²SCAN's do, so it probably exaggerates differences between layers. The slab's free faces can set its gap. The melt's height is fixed by an assumed volume for each oxide, which the added thickness mostly repeats.", "note": "This is one small glass. Its step scatters from glass to glass by 0.6 to 1.2 V, depending on the layer, so only the mean of many is a prediction. A state's shares are as the DFT code divides it among the atoms, and another division would give other shares.", "zero_of_the_shifts": "The blank only adds HfO₂ to HfO₂, which should shift nothing, yet its vacuum step lies 0.26 ± 0.05 V from that of the stack with no layer, for an unknown cause. So the zero of these shifts is unsure by about that much, and those from the blank were mostly more negative than the measured ones. This layer's mean shift is negative from the blank and positive from the stack with no layer, so the calculation doesn't show which way it moves a threshold.", "threshold_shift_of_all_cells_V": {"mean": -0.247, "standard_error": 0.063, "cells": 122, "mean_from_the_stack_with_no_layer": 0.011}, "left_out_of_the_mean_because": "the gap was under 0.2 eV", "r2SCAN": {"vacuum_step_hafnia_less_silica_eV": -3.167, "slab_gap_eV": 0.065, "highest_filled_state_shares": {"O": 0.93, "Si": 0.07, "Hf": 0.0, "Nb": 0.0, "B": 0.0}, "lowest_empty_state_shares": {"O": 0.33, "Si": 0.01, "Hf": 0.03, "Nb": 0.62, "B": 0.01}, "threshold_shift_V": 1.54, "largest_force_left_eV_per_angstrom": 0.114, "dopants": {"B": {"effective_coordination_number": 2.99, "oxygen_bond_angstrom": 1.364, "share_of_its_oxygens_on_Si": 0.5, "share_of_its_oxygens_on_Hf": 0.17}, "Nb": {"effective_coordination_number": 4.19, "oxygen_bond_angstrom": 1.889, "share_of_its_oxygens_on_Si": 0.15, "share_of_its_oxygens_on_Hf": 0.54}}, "Si_O_Si_bridges": 44, "oxygens_on_one_Si": 8, "O_O_bonds": 0}, "structure_from_the_learned_potentials": {"cell_angstrom": [10.5, 10.5, 30.0], "elements": "O O O Si O Si Si Si O O O O O O Si O Si Si O O O O O O Si O Si O O Si Si Si O Si O O O Si Si O O O O O O O O Si O O O Si O Si O O O O O O Si O Si O Si O Si O Si O Si O O O O O O O Hf O O O O O O Hf Hf Hf O Hf O Hf O O Hf O O O O O O O O O O Hf O O Hf O O O O Hf O Hf Hf O O O O Hf O Hf O O Hf O O O Hf Hf O O Hf Hf Hf Hf O Hf Hf O O Hf O O Nb O O O Nb O O O O O Nb O O B O Nb Nb O O O O B Nb O", "tags": "10100011111111100111100011000101010111110011101110101110000000100111000011211211212212221111122212121121122211221111222221211221111121222221222111111111111111111111111111", "positions_angstrom": [[4.672, 8.223, 12.047], [4.009, 0.845, 6.006], [0.487, 0.26, 11.518], [4.506, 9.771, 6.121], [3.148, 3.468, 6.474], [2.521, 4.906, 7.07], [3.758, 4.739, 9.918], [9.136, 2.97, 9.494], [5.949, 10.387, 12.64], [1.086, 5.048, 12.798], [9.35, 2.163, 12.647], [7.263, 8.34, 11.835], [2.965, 5.632, 11.014], [9.142, 6.742, 12.434], [5.528, 1.416, 12.462], [4.399, 2.02, 8.366], [7.486, 9.611, 6.312], [3.861, 1.808, 9.912], [2.626, 9.736, 12.572], [2.857, 0.539, 10.28], [7.647, 6.237, 10.271], [7.993, 0.663, 6.171], [10.472, 0.589, 6.556], [8.596, 8.468, 5.898], [5.925, 9.152, 11.606], [6.784, 5.336, 7.822], [9.773, 7.464, 6.454], [3.448, 8.718, 5.41], [9.188, 4.302, 8.584], [1.867, 10.0, 11.081], [3.411, 1.947, 7.069], [8.644, 5.814, 13.64], [0.634, 7.739, 5.565], [0.166, 1.829, 11.76], [2.069, 1.305, 7.727], [4.035, 8.619, 14.666], [2.581, 7.114, 13.106], [8.346, 7.362, 11.163], [2.628, 5.585, 12.561], [7.991, 3.128, 10.644], [2.666, 6.396, 6.362], [0.243, 10.16, 8.951], [9.376, 8.31, 10.38], [3.188, 3.24, 10.256], [3.606, 4.66, 13.514], [9.349, 5.873, 6.381], [5.791, 9.749, 10.106], [3.498, 8.422, 13.128], [1.467, 8.589, 10.335], [8.902, 1.745, 8.45], [5.092, 1.72, 10.956], [9.834, 4.478, 7.095], [5.336, 4.999, 10.087], [8.03, 3.056, 12.268], [0.012, 2.638, 10.364], [1.863, 9.152, 7.25], [10.144, 7.732, 8.031], [6.03, 9.548, 5.54], [9.42, 3.087, 6.29], [0.948, 4.583, 7.244], [9.185, 1.55, 6.849], [3.348, 5.159, 8.427], [6.393, 5.949, 9.209], [7.209, 9.273, 7.875], [2.166, 7.961, 6.136], [2.054, 0.084, 15.192], [0.069, 8.599, 9.368], [8.024, 4.482, 13.008], [1.078, 0.036, 7.611], [4.611, 9.432, 7.719], [5.838, 8.989, 8.673], [5.655, 7.423, 9.062], [0.554, 2.685, 19.226], [3.162, 7.618, 20.055], [1.665, 4.348, 24.538], [5.479, 6.32, 18.988], [6.908, 7.721, 17.318], [4.104, 0.839, 24.588], [9.765, 0.846, 19.163], [8.305, 4.326, 20.701], [1.7, 2.601, 22.581], [5.788, 7.931, 20.881], [1.664, 0.848, 24.534], [6.916, 7.842, 24.538], [0.526, 0.637, 20.768], [5.541, 4.342, 23.064], [0.293, 4.344, 23.062], [8.209, 6.091, 24.162], [3.069, 4.362, 20.423], [7.11, 2.655, 20.466], [0.06, 4.246, 17.269], [2.025, 5.992, 20.553], [9.744, 7.175, 17.099], [4.106, 4.341, 24.588], [5.541, 0.84, 23.066], [9.354, 0.844, 24.59], [7.527, 4.677, 16.871], [1.702, 9.592, 22.58], [4.367, 6.407, 15.53], [9.357, 4.343, 24.588], [0.632, 9.42, 18.708], [8.29, 7.801, 20.71], [9.672, 2.596, 22.772], [1.451, 2.186, 12.75], [5.093, 3.588, 16.041], [8.208, 9.591, 24.164], [9.678, 9.596, 22.774], [4.424, 2.591, 22.775], [9.706, 7.816, 19.288], [9.973, 9.479, 15.777], [6.951, 6.093, 22.579], [9.676, 6.093, 22.769], [0.603, 7.903, 20.881], [4.467, 0.844, 19.352], [5.819, 9.695, 18.998], [9.725, 4.343, 19.285], [8.206, 2.593, 24.165], [4.426, 9.59, 22.772], [6.952, 9.587, 22.581], [6.916, 4.345, 24.535], [1.666, 7.842, 24.532], [7.238, 9.601, 20.488], [1.702, 6.09, 22.576], [1.01, 6.086, 16.891], [8.494, 6.057, 18.909], [4.426, 6.09, 22.772], [0.29, 0.846, 23.065], [5.781, 0.898, 20.941], [0.516, 4.439, 20.948], [5.861, 4.315, 20.953], [1.931, 9.572, 20.372], [2.092, 2.662, 20.54], [9.358, 7.841, 24.585], [5.886, 2.307, 18.732], [0.293, 7.842, 23.06], [5.544, 7.84, 23.065], [2.957, 6.09, 24.16], [2.956, 2.592, 24.163], [4.106, 7.84, 24.589], [6.949, 6.034, 20.455], [2.957, 9.589, 24.162], [6.95, 2.591, 22.582], [6.913, 0.841, 24.535], [1.536, 2.821, 17.367], [6.719, 2.372, 12.889], [4.346, 8.179, 17.034], [3.69, 4.679, 15.47], [2.693, 4.759, 17.164], [1.67, 5.411, 15.058], [8.687, 9.594, 18.961], [0.94, 9.674, 16.605], [3.323, 9.765, 18.888], [7.372, 1.756, 16.119], [1.731, 7.924, 16.575], [2.426, 2.775, 15.427], [8.308, 0.928, 20.633], [6.69, 2.993, 17.072], [9.956, 5.401, 14.543], [3.025, 2.197, 18.613], [4.237, 7.784, 15.745], [4.292, 1.606, 13.535], [2.534, 1.466, 14.088], [4.763, 8.022, 18.911], [3.094, 0.876, 20.846], [0.733, 6.134, 18.972], [0.5, 1.092, 17.279], [7.722, 6.549, 14.752], [0.726, 5.26, 14.082], [7.984, 6.534, 16.676], [8.509, 2.657, 18.735]]}, "structure_after_r2SCAN": {"cell_angstrom": [10.5, 10.5, 30.0], "elements": "O O O Si O Si Si Si O O O O O O Si O Si Si O O O O O O Si O Si O O Si Si Si O Si O O O Si Si O O O O O O O O Si O O O Si O Si O O O O O O Si O Si O Si O Si O Si O Si O O O O O O O Hf O O O O O O Hf Hf Hf O Hf O Hf O O Hf O O O O O O O O O O Hf O O Hf O O O O Hf O Hf Hf O O O O Hf O Hf O O Hf O O O Hf Hf O O Hf Hf Hf Hf O Hf Hf O O Hf O O Nb O O O Nb O O O O O Nb O O B O Nb Nb O O O O B Nb O", "tags": "10100011111111100111100011000101010111110011101110101110000000100111000011211211212212221111122212121121122211221111222221211221111121222221222111111111111111111111111111", "positions_angstrom": [[4.642, 8.226, 12.035], [4.009, 0.845, 6.006], [0.45, 0.277, 11.504], [4.506, 9.771, 6.121], [3.148, 3.468, 6.474], [2.521, 4.906, 7.07], [3.747, 4.75, 9.917], [9.097, 2.981, 9.478], [5.899, 10.38, 12.641], [0.932, 5.169, 12.752], [9.308, 2.123, 12.633], [7.217, 8.319, 11.774], [2.88, 5.632, 10.977], [9.082, 6.72, 12.316], [5.477, 1.412, 12.474], [4.399, 2.02, 8.366], [7.486, 9.611, 6.312], [3.835, 1.822, 9.894], [2.594, 9.801, 12.501], [2.808, 0.565, 10.227], [7.641, 6.224, 10.168], [7.993, 0.663, 6.171], [10.472, 0.589, 6.556], [8.596, 8.468, 5.898], [5.891, 9.156, 11.581], [6.664, 5.224, 7.798], [9.773, 7.464, 6.454], [3.448, 8.718, 5.41], [9.188, 4.302, 8.584], [1.825, 10.033, 11.025], [3.411, 1.947, 7.069], [8.517, 5.88, 13.536], [0.634, 7.739, 5.565], [0.115, 1.836, 11.72], [2.069, 1.305, 7.727], [3.87, 8.733, 14.602], [2.48, 7.201, 12.997], [8.29, 7.364, 11.05], [2.504, 5.658, 12.502], [7.957, 3.123, 10.642], [2.666, 6.396, 6.362], [0.243, 10.16, 8.951], [9.341, 8.35, 10.35], [3.168, 3.251, 10.255], [3.422, 4.75, 13.537], [9.349, 5.873, 6.381], [5.764, 9.775, 10.094], [3.424, 8.487, 13.042], [1.446, 8.592, 10.324], [8.902, 1.745, 8.45], [5.03, 1.709, 10.977], [9.834, 4.478, 7.095], [5.3, 5.048, 10.148], [7.997, 3.032, 12.259], [-0.025, 2.666, 10.35], [1.863, 9.152, 7.25], [10.144, 7.732, 8.031], [6.03, 9.548, 5.54], [9.42, 3.087, 6.29], [0.948, 4.583, 7.244], [9.185, 1.55, 6.849], [3.348, 5.159, 8.427], [6.348, 5.906, 9.132], [7.209, 9.273, 7.875], [2.166, 7.961, 6.136], [1.86, 0.306, 15.127], [0.055, 8.601, 9.356], [8.052, 4.437, 13.051], [1.078, 0.036, 7.611], [4.611, 9.432, 7.719], [5.838, 8.989, 8.673], [5.655, 7.423, 9.062], [0.069, 3.028, 19.056], [2.645, 7.954, 19.934], [1.16, 4.7, 24.36], [5.074, 6.689, 18.809], [6.468, 8.03, 16.9], [3.599, 1.191, 24.41], [9.31, 1.169, 18.956], [7.813, 4.649, 20.465], [1.195, 2.953, 22.403], [5.283, 8.286, 20.729], [1.159, 1.2, 24.356], [6.412, 8.194, 24.36], [0.04, 0.986, 20.589], [5.036, 4.694, 22.886], [-0.212, 4.697, 22.884], [7.705, 6.443, 23.984], [2.546, 4.701, 20.274], [6.612, 2.986, 20.289], [-0.392, 4.524, 17.076], [1.486, 6.316, 20.371], [9.293, 7.484, 16.899], [3.602, 4.693, 24.41], [5.036, 1.192, 22.888], [8.849, 1.196, 24.412], [7.14, 4.924, 16.718], [1.197, 9.945, 22.402], [4.19, 6.567, 15.577], [8.852, 4.695, 24.41], [0.154, 9.75, 18.552], [7.795, 8.151, 20.5], [9.168, 2.948, 22.594], [1.415, 2.271, 12.666], [4.751, 3.722, 16.044], [7.703, 9.943, 23.986], [9.173, 9.948, 22.596], [3.92, 2.943, 22.597], [9.226, 8.16, 19.064], [9.7, 9.759, 15.514], [6.446, 6.446, 22.401], [9.171, 6.445, 22.591], [0.088, 8.234, 20.7], [3.983, 1.172, 19.191], [5.338, 10.0, 18.837], [9.261, 4.7, 19.063], [7.702, 2.945, 23.987], [3.921, 9.942, 22.594], [6.448, 9.939, 22.403], [6.411, 4.697, 24.357], [1.161, 8.194, 24.354], [6.768, 9.956, 20.306], [1.197, 6.442, 22.398], [0.54, 6.367, 16.646], [8.01, 6.411, 18.716], [3.922, 6.443, 22.594], [-0.215, 1.198, 22.887], [5.294, 1.23, 20.784], [-0.013, 4.807, 20.772], [5.374, 4.657, 20.775], [1.43, 9.907, 20.203], [1.606, 2.98, 20.366], [8.853, 8.193, 24.407], [5.461, 2.547, 18.571], [-0.212, 8.194, 22.882], [5.04, 8.192, 22.887], [2.452, 6.442, 23.982], [2.451, 2.944, 23.985], [3.601, 8.192, 24.411], [6.487, 6.366, 20.262], [2.453, 9.941, 23.984], [6.445, 2.943, 22.404], [6.408, 1.194, 24.357], [1.1, 3.13, 17.188], [6.678, 2.368, 12.883], [3.894, 8.409, 16.974], [3.416, 4.869, 15.484], [2.245, 5.002, 17.091], [1.536, 5.774, 14.95], [8.198, 9.944, 18.766], [0.601, 9.978, 16.435], [2.822, 10.103, 18.725], [7.106, 1.957, 15.968], [1.305, 8.2, 16.556], [2.152, 3.002, 15.36], [7.835, 1.278, 20.439], [6.451, 3.181, 16.959], [9.839, 5.683, 14.536], [2.548, 2.51, 18.484], [4.001, 7.938, 15.702], [4.243, 1.657, 13.564], [2.463, 1.661, 14.053], [4.247, 8.35, 18.832], [2.616, 1.202, 20.701], [0.232, 6.436, 18.765], [0.074, 1.375, 17.129], [7.493, 6.654, 14.515], [0.593, 5.513, 14.0], [7.564, 6.791, 16.439], [8.036, 2.973, 18.514]]}, "run_times": ["melt and quench of 2 cells with the learned potential PET-MAD, 64 runs (170 atoms): 2,084 to 5,626 s each on 4 vCPUs (AMD EPYC, Intel Xeon).", "r²SCAN relaxation, 126 runs (170 atoms): 123 to 1,141 s each on 16 vCPUs (AMD EPYC, Intel Xeon).", "HSE06 single point, 4 runs (170 atoms): 560 to 1,243 s each on 16 vCPUs (Intel Xeon)."]}